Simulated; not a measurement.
{"formula": "SrCaSb2As2", "space_group": "Pm", "property": "orbital make-up of the electronic states", "method": {"name": "r²SCAN+rVV10, with Löwdin's projections of the states", "program": "our DFT code", "known_error": "In our tests on 61 crystals, our DFT code and VASP agreed within 0.05 eV on a centre and 1 point on a share nine times in ten, but another choice of orbitals often changes a share by 10 to 60% of itself, and typically moves a centre by 0.1 eV, or by 0.3 for an early metal's d and 0.7 for a metal's p."}, "notes": ["Our DFT code projects the states on free atoms' orbitals, made orthogonal by Löwdin's method, and our own script averages over energy, so counts and shares are approximate.", "A shell's centre is the mean energy of the middle 80% of its filled states, over all its element's atoms, and its marks are the means around their 10% and 90% points. Its count includes its share of the bonds, so a formally empty shell has one too.", "Energies are from the Fermi level, and states are counted down to −17 eV. A shell may have gaps between its marks, so its centre is a mean and needn't be a level. Weight in a distant band can pull a mark far out, and the centre too.", "Densities of states are of both spins, and are converged to about 5%, except beside narrow peaks and in dips. Those at the Fermi level are averaged over about 0.1 eV, so beside a steep edge they take in its tail.", "The rest of the states lies in shells that aren't named, such as most elements' outer s, or in no orbital, as between the atoms. Most metals' empty p shells aren't projected on, so their neighbours' counts and shares take in part of that weight.", "The empty d shells of Sr and Ca are projected on for the shares, and not for the counts.", "The d shells of Sr and Ca are wide enough to take in part of the neighbours' states, so their weight at the Fermi level can be too high.", "These states are calculated without spin–orbit coupling, which would split Sb 5p."], "structure": {"cell": {"a": 4.391, "b": 4.234, "c": 8.996, "beta": 102.86}, "sites": [["Sr", "1a", 0, 0, 0], ["Ca", "1b", 0.1766, 0.5, 0.3923], ["Sb", "1a", 0.3685, 0, 0.7016], ["Sb", "1b", 0.7999, 0.5, 0.6718], ["As", "1a", 0.6284, 0, 0.2881], ["As", "1b", 0.5605, 0.5, 0.129]], "relaxed_in": "r²SCAN+rVV10", "starting_structure": "a calculated one from the Open Quantum Materials Database"}, "values": {"filled_shells": {"Sb 5s": {"electrons_per_atom": 1.8, "centre_eV": -9.09, "lower_mark_eV": -11.4, "upper_mark_eV": -4.3}, "Sb 5p": {"electrons_per_atom": 3.7, "centre_eV": -2.58, "lower_mark_eV": -6.6, "upper_mark_eV": -0.7}, "As 4s": {"electrons_per_atom": 1.8, "centre_eV": -10.87, "lower_mark_eV": -13.1, "upper_mark_eV": -5.8}, "As 4p": {"electrons_per_atom": 3.9, "centre_eV": -3.04, "lower_mark_eV": -6.3, "upper_mark_eV": -0.9}}, "states_at_the_fermi_level_per_eV_per_atom": 0.27, "mean_states_per_eV_per_atom_in_ranges_from_the_fermi_level": {"−1.5 to 0 eV": 0.48, "−0.3 to 0 eV": 0.26, "0 to 0.3 eV": 0.23, "0 to 1.5 eV": 0.27}, "shares_at_the_fermi_level_percent": {"Sb 5p": 36, "As 4p": 34, "Sr 4d": 11, "Ca 3d": 10, "Sb 5s": 3, "As 4s": 3, "the rest": 4}, "states_at_the_fermi_level_per_eV_per_atom_of_its_element": {"Sr 4d": 0.17, "Ca 3d": 0.15, "Sb 5s": 0.027, "Sb 5p": 0.29, "As 4s": 0.021, "As 4p": 0.27}}, "ground_state": {"method": "r²SCAN+rVV10", "program": "our DFT code", "energy_above_hull_meV_per_atom": 31, "magnetic_order": "none"}, "notes_on_the_results": {"notes": ["Within 1.5 eV of the Fermi level the density of states, per eV and atom and averaged over about 0.1 eV, is highest (0.69) at −1.35 eV. Within 1.5 eV of the Fermi level it is lowest (0.17) at +0.40 eV."]}, "run_times": {"this_property": ["Our DFT code, r²SCAN+rVV10 single point with density of states, 2 runs (6 atoms, 288 k-points, 1,920-point k-mesh for the density of states): 41 to 46 s each on 16 vCPUs (AMD EPYC).", "Of these, the runs added for the analysis of the shells (methods run: r²SCAN+rVV10) used 11 vCPU-minutes.", "Of these, the runs added for the analysis of the Fermi level (methods run: r²SCAN+rVV10) used 12 vCPU-minutes.", "A calculation may also rest on runs that weren't added for it."]}}